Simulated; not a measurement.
{"formula": "Ca4Rh2CuZn", "space_group": "P-6m2", "property": "electric field gradients and quadrupole couplings", "method": {"name": "r²SCAN+rVV10", "program": "dft", "known_error": "In our tests on 74 crystals, 83 quadrupole couplings of various elements lay typically 10% from the measured ones, and within 25% four times in five, though small ones can be far off."}, "notes": ["The gradients are for atoms at rest. Vzz is the tensor's principal value of largest size. A coupling is the size of eQVzz/h, for the isotope's tabulated quadrupole moment Q (Stone, IAEA, INDC(NDS)-0833, 2021). A site's number counts its element's sites in the structure's order."], "structure": {"cell": {"a": 4.19, "c": 14.372}, "sites": [["Ca", "2g", 0, 0, 0.3701], ["Ca", "2h", "1/3", "2/3", 0.125], ["Rh", "1e", "2/3", "1/3", 0], ["Rh", "1f", "2/3", "1/3", 0.5], ["Cu", "1a", 0, 0, 0], ["Zn", "1d", "1/3", "2/3", 0.5]], "relaxed_in": "r²SCAN+rVV10", "starting_structure": "a calculated one from the Open Quantum Materials Database"}, "values": {"sites": {"Ca1": {"Vzz_1e21_V_per_m2": -0.05, "asymmetry": 0.0, "isotope": "43Ca", "quadrupole_coupling_size_MHz": 0.048, "highest_NQR_line_MHz": 0.01}, "Ca2": {"Vzz_1e21_V_per_m2": -0.04, "asymmetry": 0.0, "isotope": "43Ca", "quadrupole_coupling_size_MHz": 0.041, "highest_NQR_line_MHz": 0.009}, "Rh1": {"Vzz_1e21_V_per_m2": 1.3, "asymmetry": 0.0}, "Rh2": {"Vzz_1e21_V_per_m2": 2.82, "asymmetry": 0.0}, "Cu": {"Vzz_1e21_V_per_m2": 1.71, "asymmetry": 0.0, "Vzz_axis": "along c", "isotope": "63Cu", "quadrupole_coupling_size_MHz": 9.08, "highest_NQR_line_MHz": 4.54}, "Zn": {"Vzz_1e21_V_per_m2": 7.69, "asymmetry": 0.0, "isotope": "67Zn", "quadrupole_coupling_size_MHz": 22.7, "highest_NQR_line_MHz": 6.8}}}, "ground_state": {"method": "r²SCAN+rVV10", "program": "dft", "energy_above_hull_meV_per_atom": 74, "magnetic_order": "none"}, "notes_on_the_results": {"notes": ["By Löwdin's projections, Cu's d orbitals hold 9.70 electrons, and dxy + dx²−y² − (dxz + dyz)/2 − dz² is −0.09, with z along the axis of Vzz. These counts move charge from anions to cations, so they compare only between sites with like neighbours, and to about 0.03 electron. A positive imbalance makes Vzz more positive, but uneven p orbitals, which aren't counted, often outweigh it.", "At Ca1, Ca2, Rh1, Rh2 and Zn, a coarser mesh of k-points may change the gradient by up to a quarter, or by 0.04 × 10²¹ V/m² where it is small."]}, "run_times": {"this_property": ["r²SCAN+rVV10 single point with electric field gradients, 2 runs (8 atoms): 28 s (1,125 k-points) and 35 s (2,400 k-points) on 16 vCPUs (Intel Xeon).", "r²SCAN+rVV10 single point (8 atoms, 576 k-points): 95 s on 4 vCPUs (Intel Xeon).", "Together these used 23 vCPU-minutes."]}}